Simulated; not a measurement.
{"formula": "CsGd2Ag3Se5", "space_group": "Cmcm", "property": "magnetic ground state among collinear orders", "method": {"name": "r²SCAN+rVV10", "program": "dft", "known_error": "On compounds whose moments are Gd's in our tests, it told rightly whether a magnet has a net moment or is an antiferromagnet in 74 of 88, and gave a net moment to 14 of the 68 antiferromagnets. Its competing phases and elements may have used any of our builds. Put on one zero, their energies agreed within 0.13 meV per atom in nine of ten, but about one magnetic run in fifty ended in another state."}, "notes": ["The moments are spins alone, and a site's is that within a sphere whose radius is about 0.4 of its atom's shortest bond.", "The gap in r²SCAN+rVV10 is typically 20 to 30% too narrow, by our tests."], "caution": "Some of these results are doubtful; see the notes after them.", "structure": {"cell": {"a": 4.292, "b": 15.385, "c": 17.515}, "sites": [["Cs", "4c", 0, 0.0611, 0.25], ["Ag", "4c", 0, 0.3437, 0.25], ["Ag", "8f", 0, 0.4174, 0.5396], ["Gd", "8f", 0, 0.1929, 0.5952], ["Se", "4c", 0, 0.7468, 0.25], ["Se", "8f", 0, 0.1797, 0.07], ["Se", "8f", 0, 0.4326, 0.1171]], "relaxed_in": "r²SCAN+rVV10", "starting_structure": "a measured one from the Crystallography Open Database"}, "values": {"magnetic_order": "antiferromagnetic", "kind_of_order_is_decided_in_this_method": true, "net_moment_μB_per_formula_unit": 0.0, "site_moments_μB": {"Gd": [6.98, -6.98]}, "list_of_orders": [{"order": "the ground state's order (spins opposed in all of the Gd–Gd pairs at 4.29 Å, half at 4.34 Å, all at 5.42 Å and all at 6.81 Å)", "energy_meV_per_magnetic_atom": -2.6}, {"order": "spins opposed in all of the Gd–Gd pairs at 4.29 Å, half at 4.34 Å, all at 5.42 Å and none at 6.81 Å", "energy_meV_per_magnetic_atom": -2.6}, {"order": "spins opposed in none of the Gd–Gd pairs at 4.29 Å, all at 4.34 Å, all at 5.42 Å and none at 6.81 Å", "energy_meV_per_magnetic_atom": -2.3}, {"order": "spins opposed in all of the Gd–Gd pairs at 4.29 Å, half at 4.34 Å, none at 5.42 Å and none at 6.81 Å", "energy_meV_per_magnetic_atom": -2.3}, {"order": "parallel spins", "energy_meV_per_magnetic_atom": 0}]}, "ground_state": {"method": "r²SCAN+rVV10", "program": "dft", "energy_above_hull_meV_per_atom": 0}, "notes_on_the_results": {"notes": ["By their coarse meshes of k-points, the list's energies can be several meV off.", "Spins are opposed in all of the Gd–Gd pairs at 4.29 Å and in half at 4.34 Å. The pairs that Se bridges at over 140° are Gd–Se–Gd at 5.42 Å (142°), all opposed.", "This is the lowest state found from 13 collinear starts. The list's distances and energies, per Gd, are from rougher runs with fewer k-points, on the structure relaxed from parallel spins. With the full k-points, and relaxed only where that promised a gain, this state lies 2.4 meV per Gd below parallel spins. Relaxing this order promised next to no gain, so its structure is the one to which the parallel start relaxed. The list leaves out further states, from −2.2 up."]}}